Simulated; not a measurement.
{"formula": "Ba4CaMg", "space_group": "P4/mmm", "property": "electron–phonon coupling and superconductivity", "method": {"name": "An attempt at harmonic phonons and their coupling to the electrons by linear response in r²SCAN, without spin–orbit coupling, and then at the isotropic Eliashberg equations, with an assumed μ* of 0.13, the conventional value (arXiv:cond-mat/9604124), which we take at the phonons' root mean square energy", "program": "dft", "known_error": "In our tests on 39 superconductors it gave 0.3 to 5.5 times the measured transition temperature, and typically 1.3 times, on 20 its λ was typically 1.5 times the value inferred from experiment, and a few metals that hardly superconduct, or don't, got transitions of up to 12 K."}, "caution": "Some of these results are doubtful; see the notes after them.", "values": {"electron_phonon_coupling_lambda": null, "superconducting_temperature_K": null}, "structure": {"cell": {"a": 4.433, "c": 16.691}, "sites": [["Ba", "2g", 0, 0, 0.3739], ["Ba", "2h", 0.5, 0.5, 0.1678], ["Ca", "1a", 0, 0, 0], ["Mg", "1d", 0.5, 0.5, 0.5]], "relaxed_in": "r²SCAN", "starting_structure": "a calculated one from the Alexandria database"}, "ground_state": {"method": "r²SCAN", "program": "dft", "energy_above_hull_meV_per_atom": 22, "magnetic_order": "antiferromagnetic"}, "notes_on_the_results": {"notes": ["No value is given. The ground state has moments, which a run in PBEsol didn't keep, and this calculation is of the crystal without them.", "The run's numbers follow all the same. They may be far off.", "The DFT code relaxed the crystal again in r²SCAN, where its volume is 0.2% larger. Linear response gave its harmonic phonons and their coupling to the electrons, on a mesh that stands for a supercell 13 Å wide. The electrons' smearing of 0.4 eV, with which the phonons were calculated, can hide a weak charge-density wave. For the sums over the Fermi surface, the phonons and their coupling were interpolated onto a much denser mesh.", "Coupling: λ = 0.37, with 1.20 states per eV per atom at r²SCAN's Fermi level. The phonons that couple have a logarithmic mean of 5.3 meV and a root mean square of 8.2 meV, so λ⟨ω²⟩ = 25 meV². That product goes inversely as the mass of the atoms that move, so it weighs light atoms most, and compares the strength of scattering only between crystals of like masses. The highest phonon is 19.6 meV.", "Phonons under 5.2 meV give half of λ. By wavevector, the 39% of the zone that couples most strongly gives half. The three lowest of the 18 branches give 43%. By the atoms that move, Ba gives 0.28, Ca gives 0.04 and Mg gives 0.05.", "Transition: the isotropic Eliashberg equations give none down to 0.1 K with an assumed repulsion of μ* = 0.13, and 0.14 K with 0.10.", "The coupling makes the electrons 1 + λ = 1.37 times as heavy, and with that their heat capacity over the temperature is γ = 23.40 mJ/(mol K²) per formula unit. The bands alone give a plasma energy of E = 2.2 eV and a Fermi speed of v = 0.29 × 10⁶ m/s, in the mean over directions. With no isotropic transition, no gap, penetration depth or coherence length is given.", "With an eighth of the points on the mesh for the Fermi surface, λ comes out 3% lower. The full mesh's density of states is within 3% of the converged one. The phonons' own mesh wasn't refined. The phonons were calculated directly at none of the wavevectors that would double the primitive cell, so an instability there could be missed.", "The remaining notes are on the crystal's structure and ground state.", "DFT often gives a metal weak moments that the real one lacks, so this one's may not be real.", "In its magnetic order, a distortion shifts atoms by up to 0.02 Å, which is averaged out in the structure that is given."]}, "run_times": {"this_property": ["r²SCAN single point (6 atoms, 32 k-points): 7 s on 4 vCPUs (Intel Xeon).", "r²SCAN relaxation (6 atoms, 144 k-points, 4 steps): 23 s on 4 vCPUs (Intel Xeon).", "r²SCAN relaxation (6 atoms, 256 k-points, 2 steps): 9 s on 16 vCPUs (Intel Xeon).", "r²SCAN DFPT electron–phonon coupling with its ground state, Boltzmann resistivity and Eliashberg equations (6 atoms, 243 k-points, 9-point q-mesh, 1,944-point fine k- and q-mesh): 9.9 min on 60 vCPUs (Intel Xeon).", "Together these used 10 vCPU-hours."]}}